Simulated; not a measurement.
{"formula": "La2AuTe4", "space_group": "P2_1/m", "property": "Mössbauer parameters", "of": {"nucleus": "197Au"}, "method": {"name": "r²SCAN+rVV10", "program": "dft", "known_error": "Those of linear gold(I) were 11 to 38% too small, and those of square-planar gold(III) up to 1.9 mm/s off, most of all where the measured one is near zero."}, "notes": ["Spin–orbit coupling is left out, which can move the gradients at and beside Au and Te. In our tests it moved some heavy elements' by next to nothing, and Bi's in Bi₂Se₃ by over half."], "values": {"sites": {"Au": {"isomer_shift_mm_per_s": null, "quadrupole_splitting_mm_per_s": 1.75, "Vzz_1e21_V_per_m2": 16.1, "asymmetry": 0.41, "Vzz_axis": "along b"}}}, "structure": {"cell": {"a": 7.798, "b": 6.462, "c": 8.999, "beta": 106.67}, "sites": [["La", "2e", 0.2244, 0.25, 0.4322], ["La", "2e", 0.2543, 0.25, 0.9364], ["Au", "2e", 0.7804, 0.25, 0.3223], ["Te", "2e", 0.9238, 0.25, 0.0877], ["Te", "2e", 0.9276, 0.25, 0.6275], ["Te", "4f", 0.4806, 0.509, 0.2495]], "relaxed_in": "r²SCAN+rVV10", "starting_structure": "a calculated one from the Alexandria database"}, "ground_state": {"method": "r²SCAN+rVV10", "program": "dft", "energy_above_hull_meV_per_atom": 95, "magnetic_order": "none"}, "notes_on_the_results": {"notes": ["The parameters are for atoms at rest. Velocities are for the γ ray of 77.3 keV. The splitting has the sign of eQVzz, for the ground level's tabulated quadrupole moment Q of +547 mb (Stone, IAEA, INDC(NDS)-0833, 2021).", "At Au the isomer shift comes out as +0.34 mm/s.", "By Löwdin's projections in the DFT code, Au's d orbitals hold 9.72 electrons, and dxy + dx²−y² − (dxz + dyz)/2 − dz² is −0.04, with z along the axis of Vzz. These counts move charge from anions to cations, so they compare only between sites with like neighbours, and to about 0.03 electron. A positive imbalance makes Vzz more positive, but uneven p orbitals, which aren't counted, often outweigh it.", "The isomer shift is against a source in Pt, from the density at the nucleus by a straight line that is fitted to the measured shifts of 12 sites. It misses those by nearly a fifth of their range, so the shift isn't given as a value."]}, "run_times": {"this_property": ["r²SCAN+rVV10 single point with electric field gradients (14 atoms, 420 k-points): 46 s on 16 vCPUs (Intel Xeon).", "r²SCAN+rVV10 single point with electric field gradients on a coarser k-mesh as a check (14 atoms, 200 k-points): 86 s on 4 vCPUs (Intel Xeon).", "r²SCAN+rVV10 single point (14 atoms, 200 k-points): 53 s on 16 vCPUs (Intel Xeon).", "Together these used 32 vCPU-minutes."]}}